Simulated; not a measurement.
{"formula": "CrRuIr2", "space_group": "P4/mmm", "property": "plasma frequency and Fermi velocity", "method": {"name": "r²SCAN", "program": "The DFT code and BoltzTraP2 26.3.1", "known_error": "In our tests on 28 metals, its plasma frequencies missed the measured ones by 13% in the median and were mostly too high, most of all in the magnets Fe and FeSn, at 1.7 and 2.6 times the measured."}, "notes": ["BoltzTraP2 interpolated the bands from 322 irreducible k-points. The sums over the Fermi surface are at 300 K, without spin–orbit coupling. The plasma frequency is Drude's, unscreened. All electrons are taken to have one mean free path λ, which isn't calculated. Correlations that make electrons heavier are left out.", "These are the figures of the magnetic order that is given, and can change much with that order.", "The remaining notes are on the crystal's structure and ground state.", "r²SCAN puts the magnetic metals Cr, Fe and Co too low in energy beside many of their compounds, so one that has been made can seem unstable, most of all where that element is among its competing phases.", "The magnetic orders were compared without spin–orbit coupling, which is strong on Ru, and can change which is lowest.", "r²SCAN can give a metal moments that are too large, or that the real one lacks, and can choose the wrong order."], "structure": {"cell": {"a": 3.805, "c": 3.783}, "sites": [["Cr", "1a", 0, 0, 0], ["Ru", "1c", 0.5, 0.5, 0], ["Ir", "2e", 0, 0.5, 0.5]], "relaxed_in": "r²SCAN", "starting_structure": "a calculated one from the Alexandria database"}, "values": {"plasma_frequency_eV": 6.96, "rms_fermi_velocity_1e5_m_per_s": 6.01, "resistivity_times_mean_free_path_1e-16_ohm_m2": 6.53, "lowest_plasma_frequency_eV": 6.88, "highest_plasma_frequency_eV": 7.0, "resistivity_times_mean_free_path_along_best_axis_1e-16_ohm_m2": 6.42, "resistivity_times_mean_free_path_along_worst_axis_1e-16_ohm_m2": 6.77, "spin_polarisation_of_current_percent": 27}, "ground_state": {"method": "r²SCAN", "program": "dft", "energy_above_hull_meV_per_atom": 21, "magnetic_order": "ferrimagnetic"}, "notes_on_the_results": {"notes": ["The plasma frequency is 7.00 eV in the ab plane and 6.88 along c, with a root mean square of 6.96.", "The resistivity times λ is 6.42 × 10⁻¹⁶ Ω m² in the ab plane and 6.77 along c, with a harmonic mean of 6.53.", "The mean plasma frequency is 5.56 eV for the majority spin and 4.20 eV for the minority spin, which add in squares. In these sums the two spins have 0.40 and 0.30 states per eV and atom, with root-mean-square velocities of 6.36 and 5.51 × 10⁵ m/s. With one relaxation time, the current's spin polarisation is 27%, in favour of the majority spin."]}, "run_times": {"this_property": ["r²SCAN single point with band energies, 3 runs (4 atoms, 3,920 k-points, spin-polarised): from 15 s (bands at 135 k-points) to 23 s (bands at 320 k-points) on 16 vCPUs (Intel Xeon), summing to 57 s.", "BoltzTraP2, band interpolation and Boltzmann transport, 2 runs (4 atoms, 17 bands): 21 s (135 irreducible k-points) and 25 s (322 irreducible k-points) on 4 vCPUs (AMD EPYC).", "Together these used 18 vCPU-minutes."]}}